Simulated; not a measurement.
{"formula": "FePtSb4", "space_group": "P2/m", "property": "plasma frequency and Fermi velocity", "method": {"name": "r²SCAN", "program": "The DFT code and BoltzTraP2 26.3.1", "known_error": "In our tests on 28 metals, its plasma frequencies missed the measured ones by 13% in the median and were mostly too high, most of all in the magnets Fe and FeSn, at 1.7 and 2.6 times the measured."}, "notes": ["BoltzTraP2 interpolated the bands from 1564 irreducible k-points. The sums over the Fermi surface are at 300 K, without spin–orbit coupling. The plasma frequency is Drude's, unscreened. All electrons are taken to have one mean free path λ, which isn't calculated. Correlations that make electrons heavier are left out.", "These are the figures of the magnetic order that is given, and can change much with that order.", "The remaining notes are on the crystal's structure and ground state.", "r²SCAN puts the magnetic metals Cr, Fe and Co too low in energy beside many of their compounds, so one that has been made can seem unstable, most of all where that element is among its competing phases.", "r²SCAN can give a metal moments that are too large, or that the real one lacks, and can choose the wrong order."], "values": {"plasma_frequency_eV": 2.83, "rms_fermi_velocity_1e5_m_per_s": 5.47, "resistivity_times_mean_free_path_1e-16_ohm_m2": 35.4, "lowest_plasma_frequency_eV": 1.57, "highest_plasma_frequency_eV": 4.24, "resistivity_times_mean_free_path_along_best_axis_1e-16_ohm_m2": 16.1, "resistivity_times_mean_free_path_along_worst_axis_1e-16_ohm_m2": 101}, "structure": {"cell": {"a": 5.486, "b": 3.742, "c": 6.527, "beta": 89.51}, "sites": [["Fe", "1a", 0, 0, 0], ["Pt", "1h", 0.5, 0.5, 0.5], ["Sb", "2m", 0.1927, 0, 0.6466], ["Sb", "2n", 0.2889, 0.5, 0.1314]], "relaxed_in": "r²SCAN", "starting_structure": "a calculated one, made by putting other elements into a structure from the Materials Project or the Crystallography Open Database and relaxing it with the learned potential PET-OMat"}, "ground_state": {"method": "r²SCAN", "program": "dft", "energy_above_hull_meV_per_atom": 52, "magnetic_order": "antiferromagnetic"}, "notes_on_the_results": {"notes": ["The plasma frequency is 4.24 eV along b, 1.89 at 20° from [10−1] and 1.57 at 10° from [101], with a root mean square of 2.83. On their own k-mesh, these sums have 0.23 states per eV and atom at the Fermi level.", "The resistivity times λ is 16.1 × 10⁻¹⁶ Ω m² along b, 78.7 at 22° from [10−1] and 101 at 13° from [101], with a harmonic mean of 35.4."]}, "run_times": {"this_property": ["r²SCAN single point with band energies, 9 runs (12 atoms, 336 k-points, spin-polarised): from 53 s (bands at 88 k-points) to 2.8 min (bands at 522 k-points) on 16 vCPUs (Intel Xeon), summing to 14 min.", "BoltzTraP2, band interpolation and Boltzmann transport, 4 runs (12 atoms, 16 bands): from 6 s (574 irreducible k-points) to 14 s (1,564 irreducible k-points) on 4 vCPUs (Intel Xeon), summing to 34 s.", "Together these used 3.6 vCPU-hours."]}}